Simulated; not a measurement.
{"formula": "Hg3Se2Br2", "space_group": "C2/m", "property": "relaxed structure and ground state", "method": {"name": "PBE+D3", "program": "dft", "in_general": "The crystal is relaxed with density functional theory in a plane-wave PAW code, using PBE+D3, with spin. That is PBE, a GGA functional, with the D3(BJ) correction for dispersion forces. DFT starts from a learned potential's guess (PET-MAD or PET-OMat) where that lies near the starting structure, and from the starting structure too where the guess goes far. A few collinear magnetic orders are tried wherever a moment survives, and the relaxation keeps the starting symmetry unless such an order lowers it. All this is at 0 K, for perfectly ordered crystals, without zero-point energy, spin–orbit coupling or a Hubbard U."}, "values": {"volume_Å3_per_atom": 29.07, "density_g_per_cm3": 7.5, "formation_energy_eV_per_atom": -0.344, "band_gap_eV": 1.26, "least_direct_gap_eV": 1.35, "magnetic_order": "none"}, "structure": {"cell": {"a": 17.568, "b": 9.311, "c": 9.951, "beta": 90.57}, "sites": [["Hg", "4e", 0.25, 0.25, 0], ["Hg", "4g", 0, 0.2358, 0], ["Hg", "4i", 0.2243, 0, 0.2874], ["Hg", "4i", 0.469, 0, 0.7275], ["Hg", "8j", 0.1229, 0.2254, 0.7003], ["Se", "8j", 0.0207, 0.2298, 0.2537], ["Se", "8j", 0.2333, 0.2704, 0.2541], ["Br", "4i", 0.1135, 0, 0.5021], ["Br", "4i", 0.1275, 0, 0.978], ["Br", "4i", 0.3736, 0, 0.4745], ["Br", "4i", 0.3769, 0, 0.0232]], "relaxed_in": "PBE+D3", "starting_structure": "a measured one from the Crystallography Open Database", "before_relaxation": {"space_group": "C2/m", "cell": {"a": 17.529, "b": 9.408, "c": 9.775, "beta": 90.49}, "sites": [["Hg", "4e", 0.25, 0.25, 0], ["Hg", "4g", 0, 0.2354, 0], ["Hg", "4i", 0.227, 0, 0.2855], ["Hg", "4i", 0.4751, 0, 0.7295], ["Hg", "8j", 0.124, 0.2236, 0.7012], ["Se", "8j", 0.0182, 0.2355, 0.2549], ["Se", "8j", 0.2347, 0.264, 0.254], ["Br", "4i", 0.1176, 0, 0.51], ["Br", "4i", 0.1259, 0, 0.9776], ["Br", "4i", 0.3757, 0, 0.4783], ["Br", "4i", 0.3769, 0, 0.025]]}}, "measured": ["Measured at an unlisted temperature: a = 17.529 Å, b = 9.408 Å, c = 9.775 Å and β = 90.49° (Journal of Alloys and Compounds 365, 121, 2004; COD 1532891). The relaxed volume is 1.0% larger. In the measured cell, the relaxed fractional coordinates put every atom within 0.11 Å of its measured place."], "notes_on_the_results": {"notes": ["Relaxed Hg₃Se₂Br₂: space group C2/m, 28 atoms in the primitive cell, 29.07 Å³ per atom, 7.50 g/cm³", "Neighbours: Hg1 and Hg2 have 2 Se at 2.55 to 2.56 Å (178 to 180° apart) and 4 Br at 3.15 to 3.28 Å. Hg3 has 2 Se at 2.54 Å (163° apart), 4 Br at 2.91 to 3.77 Å and 4 Hg (2 at 3.71 and 2 at 3.72 Å). Hg4 has 2 Se at 2.53 Å (168° apart) and 4 Br (1 at 3.01 and 3 at 3.37 to 3.65 Å). Hg5 has 2 Se at 2.56 and 2.57 Å (159° apart), 4 Br (2 at 2.88 to 3.09 and 2 at 3.47 to 3.76 Å) and 4 Hg (1 at 3.70, 2 at 3.71 and 1 at 3.73 Å). Se1 and Se2 have 3 Hg at 2.53 to 2.57 Å. Br1 has 3 Hg (2 at 2.88 and 1 at 2.91 Å). Br2 has 7 Hg at 3.15 to 3.50 Å. Br3 has 5 Hg at 3.01 to 3.43 Å. Br4 has 9 Hg at 3.23 to 3.77 Å.", "Formation energy: −0.344 eV per atom, from bcc Hg (space group Im-3m; PBE+D3 puts this form 10 meV per atom lower than α-Hg), trigonal Se (space group P3_121) and solid Br₂ (space group Cmce).", "Magnetism: no moments survive from a start with parallel spins.", "Band gap (PBE+D3): 1.26 eV, indirect, from the zone-boundary point k = (1, 0, 0) to Γ. The least direct gap is 1.35 eV, at Γ. Here k is in the reciprocal axes of the conventional cell."]}, "run_times": {"this_calculation": ["PBE+D3 single point (28 atoms, 18 k-points, spin-polarised): 13 s on 16 vCPUs (AMD EPYC).", "PBE+D3 relaxation, 2 runs (28 atoms): 16 s (50 k-points, 2 steps) and 66 s (18 k-points, 10 steps) on 16 vCPUs.", "PBE+D3 single point with band energies, 2 runs (28 atoms, 18 k-points): 10 s (bands at 10 k-points) and 20 s (bands at 51 k-points) on 16 vCPUs (AMD EPYC).", "s-dftd3, D3 dispersion energies at several volumes (28 atoms): 1 s on 4 vCPUs (AMD EPYC).", "Together these used 33 vCPU-minutes."]}}